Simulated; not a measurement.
{"formula": "LaNbO4", "space_group": "I4_1/a", "property": "point defect", "of": {"defect": "Eu on La's site"}, "method": {"name": "HSE06 supercell at one k-point, with the atoms held where r²SCAN left them after a search in PBEsol, and corrected for its size", "program": "VASP 6.6.1, with our DFT code for the band gap and the permittivities, and pydefect 0.10.1 for the correction", "known_error": "Levels of a 4f shell weren't checked against measurement, but in r²SCAN Eu's lay 1.1 and 2.9 eV nearer the valence band, in two crystals, than an empirical model of spectra puts them."}, "notes": ["Charges from +2 to −2 were calculated, in a supercell of 60 atoms whose images lie 10.3 Å apart. There, at one mean-value k-point, away from Γ, VASP relaxed 15 defect structures with PBEsol, and then, with r²SCAN, the best at each charge that the defect held. A relaxation stops, often at its first step in the second functional, once it is predicted to gain under 4 meV more in the first or 8 meV in the second, and that gain is counted. One that runs out of steps may have up to 50 meV left. The size correction (after Kumagai and Oba) uses a static permittivity of 13.6 to 18.4 by axis.", "Where Eu has a partly filled d or f shell, its levels are less sure, since its structures and spins are r²SCAN's, and a hybrid too can misplace such a shell. Spin–orbit coupling is left out, though it is strong in the f shell of Eu.", "Each charge's spin was set by Hund's rule. An electron that might trap itself beside it wasn't sought. Only the nearest neighbours are listed, so longer bonds may be left out.", "In such a compound of Nb, HSE06's gap may be too wide as well as too narrow, and the levels' depths err with it.", "The remaining notes are on the crystal's structure and ground state.", "In a wide-gap oxide of Ti, V, Nb, Ta, Mo or W, the gap in r²SCAN is typically 0 to 15% below the measured edge of absorption, by our tests."], "values": {"host_band_gap_eV": 5.78, "stable_charges": [0, -1], "transition_levels": [{"charges": "0/-1", "above_valence_band_eV": 4.0, "below_conduction_band_eV": 1.78}]}, "structure": {"origin_choice": 2, "cell": {"a": 5.406, "c": 11.625}, "sites": [["La", "4a", 0, 0.25, 0.125], ["Nb", "4b", 0, 0.25, 0.625], ["O", "16f", 0.1609, 0.0067, 0.7109]], "relaxed_in": "r²SCAN", "starting_structure": "a calculated one from the Materials Project"}, "ground_state": {"method": "r²SCAN", "program": "our DFT code", "energy_above_hull_meV_per_atom": 0, "magnetic_order": "none"}, "notes_on_the_results": {"notes": ["VASP then ran HSE06 on two of the defect's structures and on the perfect cell, with the atoms held. Those are the states that were stable in r²SCAN or might become so, and the hybrid hasn't tested any other charge. The valence-band top is the perfect cell's highest level, moved by r²SCAN's step from its k-point to the true top, and the gap of 5.8 eV is HSE06's by our DFT code.", "As the Fermi level rises through the gap, the defect's charge goes from 0 to −1. (0/−1) lies 4.00 eV above the valence-band top and 1.78 eV below the conduction-band bottom. No positive state was found to be stable in the gap.", "Counting from the valence-band top, the study from r²SCAN's energies, in the same gap, has (0/−1) at 3.56 eV.", "At a charge of 0, with six unpaired electrons and 99% of the atoms' spin on one Eu, it has 8 O at 2.45 Å, where La had 8 O at 2.51 Å. At a charge of −1, with seven unpaired electrons and 98% of the atoms' spin on one Eu, it has 8 O at 2.51 Å, where La had 8 O at 2.51 Å."]}, "run_times": {"this_property": ["Our DFT code, r²SCAN single point (12 atoms, 75 k-points): 7 s on 4 vCPUs (AMD EPYC).", "Our DFT code, HSE06 single point with band energies (12 atoms, 32 k-points, bands at 4 k-points): 38 s on 16 vCPUs (AMD EPYC).", "Our DFT code, r²SCAN single point with band energies (12 atoms, 128 k-points, bands at 4 k-points): 9 s on 4 vCPUs (AMD EPYC).", "Our DFT code, r²SCAN DFPT Γ-point phonons, permittivity and Born charges with their ground state (12 atoms, 75 k-points, further k-points of its own for the field's response): 29 s on 16 vCPUs (AMD EPYC).", "pydefect, finite-size charge corrections, 18 runs: 2 to 3 s each on 4 vCPUs (AMD EPYC), summing to 48 s.", "Its runs, timed or not, include those on the perfect crystal, and the semilocal search for the defect's structures."]}}